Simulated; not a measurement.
{"formula": "Tl3CuO2", "space_group": "Pnnm", "property": "band gap", "method": {"name": "HSE06, without phonons or spin–orbit coupling, but for the values that name the coupling", "program": "dft", "known_error": "In our tests on 56 compounds of Tl, Pb or Bi, HSE06 without spin–orbit coupling missed the measured gap by 0.5 eV on average, and was usually too wide."}, "notes": ["The change that spin–orbit coupling makes to the gap is from HSE06 made self-consistent with it.", "In our tests on 16 gaps under 4 eV, HSE06 with the coupling was 0.2 eV narrower than measured on average, and it can be 1 eV narrower in an ionic crystal.", "Coordinates of k are in the reciprocal axes of the conventional cell.", "The remaining notes are on the crystal's structure and ground state.", "r²SCAN binds monovalent Cu in oxides too weakly against divalent Cu and the metal, by about 0.1 eV for each Cu atom in our test against measurement. So it makes Cu₂O unstable against CuO and Cu, though the real one is stable."], "values": {"band_gap_eV": 0.67, "gap_type": "indirect", "valence_top_at": "Γ", "conduction_bottom_at": "zone-boundary point k = (0.5, 0, 0.5)", "least_direct_gap_eV": 0.72, "least_direct_gap_at": "Γ", "band_gap_with_spin_orbit_eV": 0.49, "least_direct_gap_with_spin_orbit_eV": 0.6}, "structure": {"cell": {"a": 6.43, "b": 11.382, "c": 3.511}, "sites": [["Tl", "2a", 0, 0, 0], ["Tl", "4g", 0.348, 0.2382, 0], ["Cu", "2c", 0, 0.5, 0], ["O", "4g", 0.2107, 0.6032, 0]], "relaxed_in": "r²SCAN+rVV10", "starting_structure": "a calculated one from the Alexandria database"}, "ground_state": {"method": "r²SCAN+rVV10", "program": "dft", "energy_above_hull_meV_per_atom": 104, "band_gap_eV": 0.15, "band_gap_with_spin_orbit_eV": 0.0, "magnetic_order": "none"}, "run_times": {"this_property": ["HSE06 single point with band energies, 6 runs (12 atoms): from 14 s (20 k-points, bands at 5 k-points) to 66 s (64 k-points, bands at 4 k-points) on 16 vCPUs (Intel Xeon), summing to 4.0 min.", "HSE06 single point, 3 runs (12 atoms): from 17 s (20 k-points) to 38 s (64 k-points) on 16 vCPUs (Intel Xeon), summing to 90 s.", "HSE06+SOC single point (12 atoms, 48 k-points): 3.7 min on 16 vCPUs (Intel Xeon).", "HSE06+SOC single point with band energies (12 atoms, 48 k-points, bands at 4 k-points): 1.7 min on 32 vCPUs (Intel Xeon).", "Together these used 3.3 vCPU-hours."]}}